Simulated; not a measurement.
{"formula": "ScP2Se6", "space_group": "R3", "property": "Bader charges", "method": {"name": "r²SCAN+rVV10, with Bader's analysis of the density", "program": "our DFT code", "known_error": "In our tests on over 100 crystals, our DFT code's and VASP's mean charges of an element differed by 0.01 e in the median, and by about 0.3 e at most, in perchlorates, where our DFT code's match a calculation with all the electrons."}, "notes": ["A Bader charge is not an oxidation state: in a salt it's usually smaller, and in an alloy it also counts how the atoms share the space.", "Our own script averages the atoms' charges, and gives any maximum of the density on a bond between two like atoms of a non-metal or metalloid to those atoms.", "Electrons between the atoms, as in an electride, count as an atom's unless the density has a maximum there."], "caution": "The crystal's structure or ground state is in some doubt; see the notes after the results.", "values": {"mean_charges_e": {"Sc": 1.78, "P": 0.42, "Se": -0.44}, "mean_basin_volumes_Å3": {"Sc": 10.9, "P": 14.9, "Se": 32.0}}, "structure": {"cell": {"a": 6.343, "c": 20.06}, "sites": [["Sc", "3a", 0, 0, 0], ["P", "3a", 0, 0, 0.2769], ["P", "3a", 0, 0, 0.3892], ["Se", "9b", 0.0017, 0.3409, 0.7531], ["Se", "9b", 0.0037, 0.6583, 0.58]], "relaxed_in": "r²SCAN+rVV10", "starting_structure": "a calculated one from the Alexandria database"}, "ground_state": {"method": "r²SCAN+rVV10", "program": "our DFT code", "energy_above_hull_meV_per_atom": 45, "magnetic_order": "ferromagnetic", "kind_of_order_is_decided_in_this_method": false}, "notes_on_the_results": {"notes": ["The remaining notes are on the crystal's structure and ground state.", "The magnetic order is undecided, since the lowest states are too close to rank with confidence. DFT often gives a metal weak moments that the real one lacks, so this one's may not be real."]}, "run_times": {"this_property": ["Our DFT code, r²SCAN+rVV10 single point with Bader charges (9 atoms, 432 k-points, spin-polarised): 85 s on 16 vCPUs (AMD EPYC)."]}}